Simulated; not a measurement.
{"formula": "SbSeS5", "space_group": "P1", "property": "effective masses", "method": {"name": "r²SCAN+rVV10 without spin–orbit coupling or phonons, as the bare bands' conductivity masses, averaged over each edge's carriers at 300 K", "program": "The DFT code and BoltzTraP2 26.3.1", "known_error": "We have no test on bands as narrow as its holes', whose masses depend strongly on the functional, and whose real carriers often hop as small polarons, while in our tests the electrons' masses of 12 semiconductors were 8% off HSE06's."}, "notes": ["A carrier's mass is the harmonic mean over directions.", "The distance to the next band is the least at one k-point, among the states within 0.1 eV of the edge.", "Spin–orbit coupling on its heavy atoms can change the masses markedly.", "Coordinates of k are in the reciprocal axes of the conventional cell.", "The remaining notes are on the crystal's structure and ground state.", "The gap in r²SCAN+rVV10 is typically 20 to 30% too narrow, by our tests."], "caution": "The crystal's structure or ground state is in some doubt; see the notes after the results.", "structure": {"cell": {"a": 6.346, "b": 7.174, "c": 9.685, "alpha": 68.86, "beta": 75.93, "gamma": 78.93}, "sites": [["Sb", "1a", 0, 0, 0], ["Sb", "1a", 0.3281, 1.0603, 0.282], ["Se", "1a", 0.1411, 0.1868, 0.5939], ["Se", "1a", 0.8353, 0.6874, 0.5492], ["S", "1a", -0.0565, -0.0406, 0.7675], ["S", "1a", 0.3806, 0.0939, -0.1107], ["S", "1a", 0.5125, 0.9137, 0.0753], ["S", "1a", 0.3535, 0.7039, 0.4556], ["S", "1a", 0.5756, 0.4494, 0.2105], ["S", "1a", 0.4749, 0.6906, 0.6359], ["S", "1a", 0.5967, 0.447, -0.0062], ["S", "1a", 0.6552, 1.1477, 0.3288], ["S", "1a", 0.9225, 0.3727, -0.0781], ["S", "1a", 0.9187, 0.4301, 0.4647]], "relaxed_in": "r²SCAN+rVV10", "starting_structure": "a calculated one from the Alexandria database"}, "values": {"electron_mass_mₑ": 0.92, "electron_masses_by_direction_mₑ": {"at 4° from a": 0.57, "at 15° from c": 0.7, "at 8° from the normal to the ac plane": 12}, "electron_mass_within_layers_mₑ": 0.83, "electron_density_of_states_mass_mₑ": 2.0, "effective_density_of_conduction_states_at_300_K_per_cm3": 7.3e+19, "conduction_bottom_at": "zone-boundary point k = (0.5, 0.5, 0.5)", "distance_to_the_next_conduction_band_eV": 0.34, "hole_mass_mₑ": 3.0, "hole_masses_by_direction_mₑ": {"at 13° from the normal to the ac plane": 1.5, "at 8° from a": 4.3, "at 17° from c": 9.1}, "hole_mass_within_layers_mₑ": 2.8, "hole_density_of_states_mass_mₑ": 6.1, "effective_density_of_valence_states_at_300_K_per_cm3": 3.8e+20, "valence_top_at": "near k = (0.5, 0.28, 0.21)", "distance_to_the_next_valence_band_eV": 0.07}, "ground_state": {"method": "r²SCAN+rVV10", "program": "dft", "energy_above_hull_meV_per_atom": 106, "magnetic_order": "none"}, "notes_on_the_results": {"notes": ["The remaining notes are on the crystal's structure and ground state.", "The crystal's relaxation moved far from the starting structure."]}, "run_times": {"this_property": ["r²SCAN+rVV10 single point with band energies, 5 runs (14 atoms, 24 k-points): from 15 s (bands at 71 k-points) to 39 s (bands at 278 k-points) on 16 vCPUs (AMD EPYC), summing to 2.6 min.", "BoltzTraP2, band interpolation and Boltzmann transport (14 atoms, 6 bands, 578 irreducible k-points): 10 s on 4 vCPUs (AMD EPYC).", "Together these used 43 vCPU-minutes."]}}